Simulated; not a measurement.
{"formula": "MgFeCrO4", "space_group": "P4_122", "property": "a calculation that gave no result", "of": {"calculation": "magnetocrystalline anisotropy", "settings": {"functional": "r2SCAN", "self-consistent": false}}, "method": {"name": "magnetocrystalline anisotropy, for the crystal as relaxed in r²SCAN+U (U = 2.5 eV on Fe and 1 eV on Cr)", "program": "dft"}, "notes": ["The remaining notes are on the crystal's structure and ground state.", "In our tests on oxides, the gap in r²SCAN with a U missed measured ones by 0.5 eV on average, and was about as often too wide as too narrow.", "r²SCAN+U can choose the wrong magnetic order, or give one to a crystal that really has none."], "structure": {"cell": {"a": 5.94, "c": 8.41}, "sites": [["Mg", "4c", 0.2519, 0.2519, 0.375], ["Fe", "4a", 0, 0.2524, 0], ["Cr", "4b", 0.5, 0.2497, 0], ["O", "8d", 0.0214, 0.2536, 0.7584], ["O", "8d", 0.2544, 0.4797, 0.9869]], "relaxed_in": "r²SCAN+U (U = 2.5 eV on Fe and 1 eV on Cr)", "starting_structure": "a calculated one from the Open Quantum Materials Database"}, "ground_state": {"method": "r²SCAN+U", "program": "dft", "energy_above_hull_meV_per_atom": 18, "magnetic_order": "ferrimagnetic"}, "notes_on_the_results": {"notes": ["The anisotropy is not settled, since the spins' response to spin–orbit coupling comes out unstable. An unstable response may be the method's fault, or the calculated collinear order may be no minimum."]}, "run_times": {"this_calculation": ["r²SCAN single point with force-theorem magnetic anisotropy, stopped by an error, 3 runs (28 atoms, 32 k-points, spin-polarised): 54 s to 1.8 min each on 16 vCPUs (AMD EPYC), summing to 3.7 min."]}}